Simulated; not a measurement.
{"formula": "HoNi4P2", "space_group": "P4_2/mnm", "property": "optical response and colour of a metal", "method": {"name": "r²SCAN", "program": "our DFT code", "known_error": "In our tests on 21 metals, its reflectance near 633 nm missed the measured one by 4 percentage points in the median, but by 19 to 28 in copper, TiN and AuAl₂, and in an earlier test by 38 in VN."}, "notes": ["The spectrum is that of independent particles, without local fields or spin–orbit coupling. The free electrons' damping isn't calculated, but taken as 0.1 eV. The transitions between bands are smeared by 0.1 eV, and their lifetimes, which would smooth peaks and dips, are left out.", "A reflectance is a flat surface's at normal incidence, and the colour is that of its mirror reflection in daylight. They and ε are means over polarisations. The film is free-standing and has that mean ε, and the sunlight is AM1.5G. The sphere is far smaller than the wavelength, and a value for a range is a mean over photon energy.", "The 4f electrons of Ho are held in the core, so every transition from or to them is missing.", "The lowest plasmon is taken as the first energy at which ε₁ rises through zero with an ε₂ under 2, or under 5 if that zero is sharp. The strongest peak of energy loss can lie far higher. Over 8 eV ε₁ often grazes zero, so the plasmon can be many eV wide, and another zero could have counted. Its energy hasn't been tested against measurement.", "The remaining notes are on the crystal's structure and ground state.", "Ho is calculated as trivalent, with its 4f electrons held in the core, so their moment and levels are left out. Its PAW file is pslibrary's, regenerated with an added f projector that was set by agreement with VASP."], "structure": {"cell": {"a": 7.04, "c": 3.561}, "sites": [["Ho", "2a", 0, 0, 0], ["Ni", "8i", 0.164, 0.5838, 0], ["P", "4f", 0.2794, 0.2794, 0]], "relaxed_in": "r²SCAN", "starting_structure": "a calculated one from the Materials Project"}, "values": {"unscreened_plasma_energy_of_free_electrons_eV": 2.83, "least_unscreened_plasma_energy_over_polarisations_eV": 2.61, "polarisation_of_plasmon_and_onset": "along c", "lowest_plasmon_eV": 19.19, "interband_onset_eV": null, "reflectance_percent": {"450 nm": 40, "550 nm": 48, "633 nm": 53, "650 nm": 54}, "permittivity_at_633_nm": {"ε1": -3.3, "ε2": 14}, "interband_ε2": {"0.5 eV": 109, "0.75 eV": 52, "1 eV": 30, "1.25 eV": 24, "1.5 eV": 19, "2 eV": 13, "3 eV": 9.8, "5 eV": 7.8}, "plasmonic_quality_−ε1/ε2_at_633_nm": 0.24, "colour_CIELAB": {"L*": 75, "a*": 2, "b*": 8, "C*": 9}, "sunlight_absorbed_by_an_opaque_piece_percent": 43, "daylight_through_a_10_nm_film_percent": 36, "width_of_hyperbolic_range_eV": 0.0, "absorption_of_a_small_sphere_in_water_um2_per_um3": {"400 to 700 nm": 21, "700 to 1350 nm": 6.4}, "mean_interband_ε2_from_800_to_2500_nm": 40}, "ground_state": {"method": "r²SCAN", "program": "our DFT code", "energy_above_hull_meV_per_atom": 3, "magnetic_order_without_4f_moments": "none"}, "notes_on_the_results": {"notes": ["The free electrons' plasma energy is 2.83 eV (2.6 across c and 3.2 along c). The plasmon is given for light polarised along c, where the crystal conducts best. That polarisation's ε₁ first rises through zero at 2.51 eV, but with an ε₂ of 8.4 that is too damped to count as a plasmon. The lowest zero that is sharp, or has little loss, is the plasmon at 19.19 eV.", "Up to 8 eV, the mean ε₂ of the transitions between bands has a local peak of 8.8 at 5.6 eV. For light polarised along c, the ε₂ of the transitions between bands is already over 1 at 0.3 eV, the lowest energy that is looked at, so no onset is given. A clear window, in which it stays under 1 just above the plasmon, is looked for only where the plasmon lies under 5 eV.", "At 633 nm, by axis, ε is −1.4 + 14i across c and −7.1 + 14i along c. Depending on the polarisation, it reflects 50% across c and 60% along c, a contrast of 11 points by the unrounded values.", "Between 0.5 and 5 eV, a small sphere of it in water absorbs with its most prominent peak at 4.01 eV, where its cross-section for each volume is 43 μm² per μm³ and ε is 0.70 + 7.1i for the polarisation that absorbs most. The sphere's plasmon needs ε₁ near −3.5 and a small ε₂.", "From 7.63 eV to 7.91 eV, ε₁ is negative for one polarisation and positive for another, and that is the widest of several such stretches. But to count as hyperbolic it has to be larger in size than ε₂ in both, and no such range is 0.05 eV wide. Within that stretch it comes nearest at 7.76 eV, where ε is 0.60 + 7.2i across c and −0.26 + 6.2i along c."]}, "run_times": {"this_property": ["Our DFT code, r²SCAN single point with independent-particle optics (14 atoms, 350 k-points, 107 empty bands): 43 min on 4 vCPUs (AMD EPYC)."]}}